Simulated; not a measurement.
{"formula": "Cu2Ag7", "space_group": "I4/mmm", "property": "electric field gradients and quadrupole couplings", "method": {"name": "r²SCAN", "program": "dft", "known_error": "In our tests on 74 crystals, 83 quadrupole couplings of various elements lay typically 10% from the measured ones, and within 25% four times in five, though small ones can be far off."}, "notes": ["The gradients are for atoms at rest. Vzz is the tensor's principal value of largest size. A coupling is the size of eQVzz/h, for the isotope's tabulated quadrupole moment Q (Stone, IAEA, INDC(NDS)-0833, 2021). A site's number counts its element's sites in the structure's order."], "caution": "Some of these results are doubtful; see the notes after them.", "values": {"sites": {"Cu": {"Vzz_1e21_V_per_m2": 0.26, "asymmetry": 0.0, "Vzz_axis": "along c", "isotope": "63Cu", "quadrupole_coupling_size_MHz": 1.41, "highest_NQR_line_MHz": 0.703}, "Ag1": {"Vzz_1e21_V_per_m2": null}, "Ag2": {"Vzz_1e21_V_per_m2": -0.06, "asymmetry": 0.0}, "Ag3": {"Vzz_1e21_V_per_m2": -0.79, "asymmetry": 0.0}, "Ag4": {"Vzz_1e21_V_per_m2": null}}}, "structure": {"cell": {"a": 2.896, "c": 34.328}, "sites": [["Cu", "4e", 0, 0, 0.2303], ["Ag", "2a", 0, 0, 0], ["Ag", "4e", 0, 0, 0.1196], ["Ag", "4e", 0, 0, 0.3203], ["Ag", "4e", 0, 0, 0.4402]], "relaxed_in": "r²SCAN", "starting_structure": "a calculated one from the Open Quantum Materials Database"}, "ground_state": {"method": "r²SCAN", "program": "dft", "energy_above_hull_meV_per_atom": 35, "magnetic_order": "none"}, "notes_on_the_results": {"notes": ["In 10²¹ V/m², Vzz comes out as +0.01 (asymmetry 0.00) at Ag1 and +0.07 (asymmetry 0.00) at Ag4. That isn't given as a value, since it changes much with the k-points.", "At Cu, a coarser mesh of k-points changes the gradient by 9%.", "By Löwdin's projections, Cu's d orbitals hold 9.83 electrons, and dxy + dx²−y² − (dxz + dyz)/2 − dz² is −0.01, with z along the axis of Vzz. These counts move charge from anions to cations, so they compare only between sites with like neighbours, and to about 0.03 electron. A positive imbalance makes Vzz more positive, but uneven p orbitals, which aren't counted, often outweigh it.", "At Ag2 and Ag3, a coarser mesh of k-points may change the gradient by up to a quarter, or by 0.04 × 10²¹ V/m² where it is small."]}, "run_times": {"this_property": ["r²SCAN single point with electric field gradients (9 atoms, 3,136 k-points): 52 s on 16 vCPUs (Intel Xeon).", "r²SCAN single point with electric field gradients (9 atoms, 1,296 k-points): 65 s on 4 vCPUs (Intel Xeon).", "r²SCAN single point (9 atoms, 576 k-points): 42 s on 4 vCPUs (Intel Xeon).", "Together these used 21 vCPU-minutes."]}}